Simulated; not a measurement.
{"series": "Core levels of the products of the adsorption of the disubstituted silanes, SiH2X2, on hydroxylated wurtzite ZnO(0001), with 5.6 bridging OH per nm²", "what_changes": "the group X", "about": "These values are gathered from the members' own records, and the series may have further members that aren't given here. A pair of members is compared in the methods that have both. The methods disagree on it if two put it in opposite orders, each by more than any stated margin, and it's otherwise too close to tell if one is within that margin. Signs are counted likewise. A percentage is null where the mean size is within the margin. Agreement between methods doesn't show that they're right.", "quantities": [{"quantity": "Si 2p3/2 binding energy from the clean face's vacuum level, in eV", "methods_and_checks": ["Plane-wave PAW DFT in VASP 6.6.1, as the difference of total energies with and without a core hole, corrected on a surface for the hole's periodic images. Each functional takes the same structure, which r²SCAN+rVV10 in our DFT code relaxed, mostly from a learned potential's proposal. Each element's binding energies are tied to one measured line, so the functionals' agreement on their size shows little, and it's their changes between members that test them. The runs have a frozen core, and on our test molecules r²SCAN's 2p shifts of Al, Si, P and S were on average 6 to 7% larger than all-electron PySCF's, by up to 0.6 eV, and some metals' were off by as large a share or more. A small shift whose initial- and final-state parts nearly cancel can be off by a larger one. A member with unlike atoms of an element gives the sort that its note names. Unless the quantity names an element, that atom can be of another element from one member to the next, as the one that binds comes first. Outside metals each face has its own zero, its vacuum level, so a change of binding energy between faces includes that of their potentials, and spectra wouldn't show it as it stands. Members can differ in their site and coverage, and their own records have the known errors."], "members": [{"member": "SiH2Cl2", "note": "2p3/2 of Si in ClH2Si, bonded to 2 H and Cl, and to O of the surface; its own record has a doubt; its sort is unchecked against measurements", "r²SCAN": 105.0, "HSE06": 105.04, "PBEsol": 104.87}, {"member": "SiH2I2", "note": "2p3/2 of Si in SiH2, bonded to 2 H, and to 2 O of the surface; its own record has a doubt; its sort is unchecked against measurements", "r²SCAN": 104.69, "HSE06": 104.69, "PBEsol": 104.6}], "agreement": {"margin": 0.1, "all methods": {"on_each_member's_sign": {"agree": 2, "disagree": 0}, "on_each_pair's_order": {"agree": 1, "disagree": 0}}, "HSE06 against r²SCAN": {"on_each_member's_sign": {"agree": 2, "disagree": 0}, "on_each_pair's_order": {"agree": 1, "disagree": 0}, "mean_difference": 0.02, "mean_absolute_difference_as_percent_of_the_mean_size": 0.0, "mean_absolute_difference_in_changes_between_members_as_percent_of_their_mean_size": 12.9}, "PBEsol against r²SCAN": {"on_each_member's_sign": {"agree": 2, "disagree": 0}, "on_each_pair's_order": {"agree": 1, "disagree": 0}, "mean_difference": -0.11, "mean_absolute_difference_as_percent_of_the_mean_size": 0.1, "mean_absolute_difference_in_changes_between_members_as_percent_of_their_mean_size": 12.9}}}, {"quantity": "shift of the named atom's line from the free molecule's, in eV", "methods_and_checks": ["Plane-wave PAW DFT in VASP 6.6.1, as the difference of total energies with and without a core hole, corrected on a surface for the hole's periodic images. Each functional takes the same structure, which r²SCAN+rVV10 in our DFT code relaxed, mostly from a learned potential's proposal. Each element's binding energies are tied to one measured line, so the functionals' agreement on their size shows little, and it's their changes between members that test them. The runs have a frozen core, and on our test molecules r²SCAN's 2p shifts of Al, Si, P and S were on average 6 to 7% larger than all-electron PySCF's, by up to 0.6 eV, and some metals' were off by as large a share or more. A small shift whose initial- and final-state parts nearly cancel can be off by a larger one. A member with unlike atoms of an element gives the sort that its note names. Unless the quantity names an element, that atom can be of another element from one member to the next, as the one that binds comes first. Outside metals each face has its own zero, its vacuum level, so a change of binding energy between faces includes that of their potentials, and spectra wouldn't show it as it stands. Members can differ in their site and coverage, and their own records have the known errors."], "members": [{"member": "SiH2Cl2", "note": "2p3/2 of Si in ClH2Si, bonded to 2 H and Cl, and to O of the surface; counted from free SiH2Cl2's Si bonded to 2 H and 2 Cl; its own record has a doubt; its sort is unchecked against measurements", "r²SCAN": -3.85, "HSE06": -3.84, "PBEsol": -3.86}, {"member": "SiH2I2", "note": "2p3/2 of Si in SiH2, bonded to 2 H, and to 2 O of the surface; counted from free SiH2I2's Si bonded to 2 H and 2 I; its own record has a doubt; its sort is unchecked against measurements", "r²SCAN": -3.33, "HSE06": -3.38, "PBEsol": -3.37}], "agreement": {"margin": 0.1, "all methods": {"on_each_member's_sign": {"agree": 2, "disagree": 0}, "on_each_pair's_order": {"agree": 1, "disagree": 0}}, "HSE06 against r²SCAN": {"on_each_member's_sign": {"agree": 2, "disagree": 0}, "on_each_pair's_order": {"agree": 1, "disagree": 0}, "mean_difference": -0.02, "mean_absolute_difference_as_percent_of_the_mean_size": 0.8, "mean_absolute_difference_in_changes_between_members_as_percent_of_their_mean_size": 11.5}, "PBEsol against r²SCAN": {"on_each_member's_sign": {"agree": 2, "disagree": 0}, "on_each_pair's_order": {"agree": 1, "disagree": 0}, "mean_difference": -0.025, "mean_absolute_difference_as_percent_of_the_mean_size": 0.7, "mean_absolute_difference_in_changes_between_members_as_percent_of_their_mean_size": 5.8}}}, {"quantity": "shift from the substrate's own line, of a surface atom that the species has changed, in eV", "methods_and_checks": ["Plane-wave PAW DFT in VASP 6.6.1, as the difference of total energies with and without a core hole, corrected on a surface for the hole's periodic images. Each functional takes the same structure, which r²SCAN+rVV10 in our DFT code relaxed, mostly from a learned potential's proposal. Each element's binding energies are tied to one measured line, so the functionals' agreement on their size shows little, and it's their changes between members that test them. The runs have a frozen core, and on our test molecules r²SCAN's 2p shifts of Al, Si, P and S were on average 6 to 7% larger than all-electron PySCF's, by up to 0.6 eV, and some metals' were off by as large a share or more. A small shift whose initial- and final-state parts nearly cancel can be off by a larger one. A member with unlike atoms of an element gives the sort that its note names. Unless the quantity names an element, that atom can be of another element from one member to the next, as the one that binds comes first. Outside metals each face has its own zero, its vacuum level, so a change of binding energy between faces includes that of their potentials, and spectra wouldn't show it as it stands. Members can differ in their site and coverage, and their own records have the known errors."], "members": [{"member": "SiH2Cl2", "note": "2p3/2 of surface Zn bonded to 3 O, and to Cl of the species; its own record has a doubt; its sort is unchecked against measurements. Its polar slab has a field that, by a PBEsol test of one ending, lowers the top's lines against the substrate's own by roughly 0.2 eV, which can be most of a shift.", "r²SCAN": 0.33, "HSE06": 0.36, "PBEsol": 0.29}, {"member": "SiH2I2", "note": "2p3/2 of surface Zn bonded to 3 O, and to I of the species; its own record has a doubt; its sort is unchecked against measurements. Its polar slab has a field that, by a PBEsol test of one ending, lowers the top's lines against the substrate's own by roughly 0.2 eV, which can be most of a shift.", "r²SCAN": 0.33, "HSE06": 0.35, "PBEsol": 0.31}], "agreement": {"margin": 0.1, "all methods": {"on_each_member's_sign": {"agree": 2, "disagree": 0}, "on_each_pair's_order": {"agree": 0, "disagree": 0, "too_close_to_tell": 1}}, "HSE06 against r²SCAN": {"on_each_member's_sign": {"agree": 2, "disagree": 0}, "on_each_pair's_order": {"agree": 0, "disagree": 0, "too_close_to_tell": 1}, "mean_difference": 0.025, "mean_absolute_difference_as_percent_of_the_mean_size": 7.6, "mean_absolute_difference_in_changes_between_members_as_percent_of_their_mean_size": null}, "PBEsol against r²SCAN": {"on_each_member's_sign": {"agree": 2, "disagree": 0}, "on_each_pair's_order": {"agree": 0, "disagree": 0, "too_close_to_tell": 1}, "mean_difference": -0.03, "mean_absolute_difference_as_percent_of_the_mean_size": 9.1, "mean_absolute_difference_in_changes_between_members_as_percent_of_their_mean_size": null}}}]}